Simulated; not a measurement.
{"formula": "PrAs", "space_group": "Fm-3m", "property": "band gap", "method": {"name": "HSE06, without phonons or spin–orbit coupling", "program": "our DFT code", "known_error": "In our tests HSE06 closed several narrow gaps, of up to 0.3 eV, and an optical one of 0.75 eV. A zero can also be false where the real crystal has a lower symmetry."}, "notes": ["The remaining notes are on the crystal's structure and ground state.", "Pr is calculated as trivalent, with its 4f electrons held in the core, so their moment and levels are left out. Its PAW file is pslibrary's, regenerated with an added f projector that was set by agreement with VASP."], "values": {"band_gap_eV": 0.0}, "structure": {"cell": {"a": 6.068}, "sites": [["Pr", "4a", 0, 0, 0], ["As", "4b", 0.5, 0.5, 0.5]], "relaxed_in": "r²SCAN+rVV10", "starting_structure": "a measured one from the Crystallography Open Database"}, "ground_state": {"method": "r²SCAN+rVV10", "program": "our DFT code", "energy_above_hull_meV_per_atom": 0, "band_gap_eV": 0.0, "magnetic_order_without_4f_moments": "none"}, "notes_on_the_results": {"notes": ["The valence and conduction bands overlap, by at least 0.59 eV."]}, "run_times": {"this_property": ["Our DFT code, HSE06 single point with band energies (2 atoms, 7×7×7 k-mesh, bands at 1 k-point): 14 s on 16 vCPUs (AMD EPYC)."]}}